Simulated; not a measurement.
{"formula": "VMoO5", "space_group": "P4/n", "property": "dielectric response", "method": {"name": "PBEsol+U (U = 4.38 eV on Mo and 2.4 eV on V) perturbation theory, at 0 K, in its magnetic order", "program": "dft", "known_error": "In our tests of PBEsol on magnetic insulators, nearly all with a U, the electronic permittivity was typically 17% above the measured one (17 crystals, whose mean errors ran from 5 to 40%), and the static one typically 15% off, mostly too high, and at worst by about 43% (19, many measured at room temperature)."}, "notes": ["The indices and the reflectance, at normal incidence, hold well below the gap and above the vibrations, and the polarisability is by Clausius and Mossotti's relation. A single permittivity is a mean over directions, and the single index and the reflectance follow from the mean electronic permittivity. The principal indices are listed lowest first, and the birefringence is their spread.", "Tensors have x along a and y in the plane of a and b, and a Born tensor is that of the atom at its site's listed position, with a row for each direction of the field. An element's sites are numbered in the structure's order.", "The listed frequencies are harmonic, at Γ and transverse, with each degenerate set given once. Stability away from Γ wasn't calculated.", "The remaining notes are on the crystal's structure and ground state.", "r²SCAN+U+rVV10 can choose the wrong magnetic order, or give one to a crystal that really has none.", "A U can give moments to a compound with one d electron that really has none, as it does the metal SrVO₃, and VO₂, whose ions really pair."], "structure": {"origin_choice": 2, "cell": {"a": 6.553, "c": 4.127}, "sites": [["V", "2c", 0.25, 0.25, 0.3434], ["Mo", "2a", 0.25, 0.75, 0], ["O", "2c", 0.25, 0.25, 0.7326], ["O", "8g", 0.0367, 0.6911, 0.7563]], "relaxed_in": "r²SCAN+U+rVV10 (U = 1 eV on V and 2.7 eV on Mo)", "starting_structure": "a measured one from the Crystallography Open Database"}, "values": {"static_permittivity": 8.42, "electronic_permittivity": 4.93, "ionic_permittivity": 3.49, "refractive_index": 2.22, "principal_refractive_indices": [2.012, 2.316, 2.316], "birefringence": 0.304, "reflectance_below_the_gap": 0.143, "electronic_polarisability_Å3_per_formula_unit": 12.9, "static_permittivity_tensor": [[9.9, 0, 0], [0, 9.9, 0], [0, 0, 5.45]], "electronic_permittivity_tensor": [[5.36, 0, 0], [0, 5.36, 0], [0, 0, 4.05]], "born_charges_e": [{"site": "V", "mean": 4.46, "tensor": [[4.73, -0.26, 0], [0.26, 4.73, 0], [0, 0, 3.91]]}, {"site": "Mo", "mean": 4.58, "tensor": [[4.98, 0.18, 0], [-0.18, 4.98, 0], [0, 0, 3.79]]}, {"site": "O1", "mean": -1.66, "tensor": [[-0.98, 0.04, 0], [-0.04, -0.98, 0], [0, 0, -3.02]]}, {"site": "O2", "mean": -1.85, "tensor": [[-3.77, -0.13, -1.62], [-0.15, -0.6, -0.09], [-0.69, -0.1, -1.17]]}], "infrared_active_frequencies_cm-1": [200, 222, 241, 272, 306, 376, 388, 826, 919, 966], "permittivity_that_each_adds": [0.01, 0.2, 0.02, 0.02, 0.29, 0.15, 1.42, 1.1, 0.25, 0.02], "other_optical_frequencies_cm-1": [67, 109, 110, 152, 204, 222, 256, 309, 320, 340, 370, 374, 411, 830, 834, 940, 942, 960], "highest_polar_longitudinal_frequency_cm-1": 1015}, "ground_state": {"method": "r²SCAN+U+rVV10", "program": "dft", "energy_above_hull_meV_per_atom": 5, "magnetic_order": "antiferromagnetic"}, "notes_on_the_results": {"notes": ["Perturbation theory here doesn't take r²SCAN+U+rVV10 with spin, so the crystal was relaxed again in PBEsol+U, with a U of 4.38 eV on Mo and 2.4 eV on V. These results are for that crystal, and the structure that is given is the one from which it began. The new cell is 7.8% larger, and its gap on the k-mesh is 1.68 eV.", "Of the 3.49 that the ions add to the mean permittivity, 1.42 comes from the vibration at 388 cm⁻¹ (kinetic energy 63% V and 29% O), 1.10 from that at 826 cm⁻¹ (81% O and 18% Mo) and 0.29 from that at 306 cm⁻¹ (76% O and 19% Mo). The lowest vibration that adds 0.1 or more is at 222 cm⁻¹ (96% O), and adds 0.20. The polar vibrations' mean frequency, weighted by what each adds and taken over inverse squares, is 415 cm⁻¹.", "The lowest optical vibration's kinetic energy is 98% O, and the highest one's 81% O and 13% V.", "The structure's symmetry forbids piezoelectricity.", "The remaining notes are on the crystal's structure and ground state.", "An estimate puts this formula's other structure higher. It rests on a stored DFT result in the DFT code's r²SCAN+U, shifted by a fit to the scale of the DFT code's r²SCAN+U+rVV10. Only the shift depends on a structure that a learned potential relaxed."]}, "run_times": {"this_property": ["PBEsol+U single point, 4 runs (14 atoms, spin-polarised): from 6 s to 10 s (both of those: 24 k-points, light settings) on 4 vCPUs (AMD EPYC), summing to 32 s.", "PBEsol+U search for the lowest filling of the orbitals, 2 runs (14 atoms, 16 k-points, spin-polarised, light settings): 4 to 5 s each on 4 vCPUs (AMD EPYC).", "PBEsol+U relaxation, 2 runs (14 atoms, 48 k-points, spin-polarised): 26 s (4 steps) and 95 s (13 steps) on 4 vCPUs (AMD EPYC).", "PBEsol+U relaxation (14 atoms, 192 k-points, spin-polarised, 2 steps): 13 s on 16 vCPUs (AMD EPYC).", "PBEsol+U single point with band energies (14 atoms, 192 k-points, bands at 70 k-points, spin-polarised): 27 s on 16 vCPUs (AMD EPYC).", "PBEsol+U single point with band energies, 2 runs (14 atoms, 192 k-points, spin-polarised): 31 s (bands at 6 k-points) and 33 s (bands at 16 k-points) on 4 vCPUs (AMD EPYC).", "PBEsol+U DFPT Γ-point phonons, permittivity and Born charges with their ground state (14 atoms, 72 k-points, 288-point k-mesh for the field's response in a reduced basis, spin-polarised): 7.3 min on 16 vCPUs (AMD EPYC).", "Together these used 2.4 vCPU-hours."]}}